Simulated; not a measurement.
{"formula": "Ag2CrO2", "space_group": "P-3m1", "property": "orbital make-up of the electronic states", "method": {"name": "r²SCAN+U (U = 1 eV on Cr), with Löwdin's projections of the states", "program": "our DFT code", "known_error": "In our tests on eleven compounds of Cr to Ni, VASP's U, which acts on other orbitals than our DFT code's, gave the d states 1 to 9 points more of the valence edge, in one made the lowest empty state another band's, and moved the d states' centre up by up to 0.4 eV and the anion's p down by up to 0.6 in the five where those were compared, while another choice of orbitals often changes a share by 10 to 60% of itself."}, "notes": ["Our DFT code projects the states on free atoms' orbitals, made orthogonal by Löwdin's method, and our own script averages over energy, so counts and shares are approximate.", "A shell's centre is the mean energy of the middle 80% of its filled states, over all its element's atoms, and its marks are the means around their 10% and 90% points. Its count includes its share of the bonds, so a formally empty shell has one too.", "What a shell has below the lowest energy that is counted, as in the 2s bands of N, O and F, is left out, so its count can be short.", "Energies are from the Fermi level, and states are counted down to −12 eV. A shell may have gaps between its marks, so its centre is a mean and needn't be a level. Weight in a distant band can pull a mark far out, and the centre too.", "The U lowers the filled states of the shell that it acts on and raises the empty ones, so these figures depend on its size.", "Densities of states are of both spins, and are converged to about 5%, except beside narrow peaks and in dips. Those at the Fermi level are averaged over about 0.1 eV, so beside a steep edge they take in its tail.", "The rest of the states lies in shells that aren't named, such as most elements' outer s, or in no orbital, as between the atoms. Most metals' empty p shells aren't projected on, so their neighbours' counts and shares take in part of that weight.", "The remaining notes are on the crystal's structure and ground state.", "r²SCAN+U can choose the wrong magnetic order, or give one to a crystal that really has none."], "caution": "The crystal's structure or ground state is in some doubt; see the notes after the results.", "structure": {"cell": {"a": 2.952, "c": 8.665}, "sites": [["Ag", "2d", "1/3", "2/3", 0.3692], ["Cr", "1a", 0, 0, 0], ["O", "2d", "1/3", "2/3", 0.1154]], "relaxed_in": "r²SCAN+U (U = 1 eV on Cr)", "starting_structure": "a calculated one from the Materials Cloud three-dimensional crystals database, as copied in the data set Massive Atomic Diversity"}, "values": {"filled_shells": {"Ag 4d": {"electrons_per_atom": 9.8, "centre_eV": -4.01, "lower_mark_eV": -5.5, "upper_mark_eV": -2.4}, "Cr 3d": {"electrons_per_atom": 4.1, "centre_eV": -2.5, "lower_mark_eV": -5.8, "upper_mark_eV": -0.4}, "O 2p": {"electrons_per_atom": 5.0, "centre_eV": -3.91, "lower_mark_eV": -6.0, "upper_mark_eV": -1.4}}, "states_at_the_fermi_level_per_eV_per_atom": 0.31, "mean_states_per_eV_per_atom_in_ranges_from_the_fermi_level": {"−1.5 to 0 eV": 0.46, "−0.3 to 0 eV": 0.4, "0 to 0.3 eV": 0.16, "0 to 1.5 eV": 0.084}, "shares_at_the_fermi_level_percent": {"Cr 3d": 40, "O 2p": 31, "Ag 4d": 7, "the rest": 22}, "states_at_the_fermi_level_per_eV_per_atom_of_its_element": {"Ag 4d": 0.051, "Cr 3d": 0.61, "O 2p": 0.24}}, "ground_state": {"method": "r²SCAN+U", "program": "our DFT code", "energy_above_hull_meV_per_atom": 21, "magnetic_order": "ferromagnetic"}, "notes_on_the_results": {"notes": ["Within 1.5 eV of the Fermi level the density of states, per eV and atom and averaged over about 0.1 eV, is highest (0.78) at −0.95 eV. It stays above half of that from −1.13 to −0.12 eV. Within 1.5 eV of the Fermi level it is lowest (0.060) at +1.05 eV.", "The remaining notes are on the crystal's structure and ground state.", "The electrons with a U may settle in several states, and this is the lowest that a search found in this cell.", "The crystal comes out as a metal with its U, which suits insulators: a U favours moments, and an order of charges or orbitals that would open a gap can be missed."]}, "run_times": {"this_property": ["Our DFT code, r²SCAN+U single point with density of states, 2 runs (5 atoms, 5,408-point k-mesh for the density of states, spin-polarised): 22 s (784 k-points) and 32 s (3,087 k-points) on 16 vCPUs (AMD EPYC)."]}}